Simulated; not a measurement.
{"formula": "CdCrPuO6", "space_group": "P-31c", "property": "magnetic ground state among collinear orders", "method": {"name": "r²SCAN+U (U = 1 eV on Cr and 1 eV on Pu)", "program": "dft", "known_error": "On oxides and halides with a U in our tests, it told rightly whether a magnet has a net moment or is an antiferromagnet in 158 of 184, missed measured ordered moments by 0.3 μB on average, and gave an order to 10 of 11 that really have none."}, "notes": ["The moments are spins alone, and a site's is that within a sphere whose radius is about 0.4 of its atom's shortest bond.", "The values with spin–orbit coupling rest on a further run, with no atom moved and the spins started along c. All the others leave it out. A small change in an actinide's spin doesn't show that the coupling matters little.", "The moments on plutonium are the spins alone, without the orbital moment, which opposes the spin and is usually as large or larger. The real moments on plutonium, and their order, may be quite different, or they may vanish.", "In our tests on oxides, the gap in r²SCAN with a U missed measured ones by 0.5 eV on average, and was about as often too wide as too narrow."], "caution": "Some of these results are doubtful; see the notes after them.", "values": {"magnetic_order": "ferromagnetic", "kind_of_order_is_decided_in_this_method": true, "net_moment_μB_per_formula_unit": 4.0, "magnetisation_T": 0.41, "site_moments_μB": {"Cr": 2.27, "Pu": 1.63, "O": -0.11}, "with_spin_orbit": {"sizes_of_spin_moments_μB": {"Cr": 2.27, "Pu": 1.44}, "net_spin_moment_μB_per_formula_unit": 3.93}, "without_it_on_the_same_k_points": {"sizes_of_spin_moments_μB": {"Cr": 2.27, "Pu": 1.63}, "net_spin_moment_μB_per_formula_unit": 4.0}, "list_of_orders": [{"order": "parallel spins", "energy_meV_per_magnetic_atom": 0}, {"order": "spins opposed in none of the Cr–Pu pairs at 3.03 Å, half at 4.79 Å and none at 6.05 Å", "energy_meV_per_magnetic_atom": 1.5}, {"order": "spins opposed in none of the Cr–Pu pairs at 3.03 Å, all at 4.79 Å and none at 6.05 Å", "energy_meV_per_magnetic_atom": 2.9}, {"order": "spins opposed in 1/3 of the Cr–Pu pairs at 3.03 Å, none at 4.79 Å and 2/3 at 6.05 Å", "energy_meV_per_magnetic_atom": 32}, {"order": "spins opposed in all of the Cr–Pu pairs at 3.03 Å, none at 4.79 Å and all at 6.05 Å (1.0 μB on Pu)", "energy_meV_per_magnetic_atom": 87}, {"order": "Cr opposed to Pu (spins opposed in all of the Cr–Pu pairs at 3.03 Å, all at 4.79 Å and all at 6.05 Å) (0.9 μB on Pu)", "energy_meV_per_magnetic_atom": 87}]}, "structure": {"cell": {"a": 5.24, "c": 9.589}, "sites": [["Cd", "2b", 0, 0, 0], ["Cr", "2c", "1/3", "2/3", 0.25], ["Pu", "2d", "2/3", "1/3", 0.25], ["O", "12i", 0.0071, 0.3617, 0.1394]], "relaxed_in": "r²SCAN+U (U = 1 eV on Cr and 1 eV on Pu)", "starting_structure": "a calculated one from the Alexandria database"}, "ground_state": {"method": "r²SCAN+U", "program": "dft", "energy_above_hull_meV_per_atom": 218}, "notes_on_the_results": {"notes": ["By their coarse meshes of k-points, the list's energies can be several meV off.", "This is the lowest state found from 16 collinear starts. The list's distances and energies, per Cr or Pu atom, are from rougher runs with fewer k-points, on the structure relaxed from parallel spins. With the full k-points, and relaxed only where that promised a gain, the best other state lies 1.5 meV per Cr or Pu atom higher. The list leaves out further states, from +32 up.", "The electrons with a U may settle in several states, and this is the lowest that a search found in this cell."]}}